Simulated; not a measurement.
{"formula": "NbVNi2", "space_group": "P4/mmm", "property": "altermagnetism and spin splitting", "method": {"name": "r²SCAN", "program": "dft", "known_error": "Its classing of a given order agreed with a second analysis for all 137 antiferromagnets in our tests, so it is as sure as the calculated order and structure."}, "notes": ["In the calculated order, spins are opposed in all of the V–V pairs at 2.63 Å and in none at 3.72 Å. The real crystal's pattern can be another.", "The remaining notes are on the crystal's structure and ground state.", "r²SCAN can give a metal moments that are too large, or that the real one lacks, and can choose the wrong order."], "structure": {"cell": {"a": 2.633, "c": 7.452}, "sites": [["Nb", "1a", 0, 0, 0], ["V", "1b", 0, 0, 0.5], ["Ni", "2h", 0.5, 0.5, 0.2656]], "relaxed_in": "r²SCAN", "starting_structure": "a calculated one from the Alexandria database"}, "values": {"is_altermagnet": false, "largest_spin_moment_within_a_sphere_μB": 0.72}, "ground_state": {"method": "r²SCAN", "program": "dft", "energy_above_hull_meV_per_atom": 105, "magnetic_order": "antiferromagnetic"}, "notes_on_the_results": {"notes": ["It isn't an altermagnet, since a translation takes one spin's atoms to the other's, which makes the two spins' bands the same at every k-point. None of the orders that were searched is one."]}}